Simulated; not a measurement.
{"formula": "KLiAg2I4", "space_group": "I222", "property": "refractive index and optical absorption", "method": {"name": "r²SCAN+rVV10 by independent particles, moved to HSE06's gap, without excitons, local fields, phonons or spin–orbit coupling", "program": "dft", "known_error": "In our tests on 54 crystals with direct gaps over 1.2 eV, it missed the refractive index measured below the gap by 3% on average, while Abbe numbers were about a quarter too high, and absorption near the edge was often only half the measured."}, "notes": ["If p, d or f levels of I form a band edge, spin–orbit coupling mixes them, which can brighten a weak or forbidden transition, though not one that parity forbids, and can shrink the spread between polarisations.", "The onsets share the error of HSE06's gap. In our tests on 80 compounds of Cu or Ag, HSE06 missed the measured gap by 0.35 eV on average, and was usually too narrow.", "Coordinates of k are in the reciprocal axes of the conventional cell.", "The remaining notes are on the crystal's structure and ground state.", "r²SCAN+rVV10 puts Cu's and Ag's filled d levels too high, so such a compound's gap is typically 1 to 2 eV too narrow, and can close."], "caution": "Some of these results are doubtful; see the notes after them.", "structure": {"cell": {"a": 7.641, "b": 8.124, "c": 8.707}, "sites": [["K", "2a", 0, 0, 0], ["Li", "2c", 0, 0, 0.5], ["Ag", "4j", 0, 0.5, 0.1667], ["I", "8k", 0.2164, 0.2016, 0.3348]], "relaxed_in": "r²SCAN+rVV10", "starting_structure": "a calculated one from the Alexandria database"}, "values": {"refractive_index_at_long_wavelengths": 2.06, "electronic_permittivity": 4.25, "refractive_index_at_589_nm": 2.15, "refractive_index_at_589_nm_by_polarisation": {"along a": 2.24, "along b": 2.18, "along c": 2.04}, "birefringence_at_long_wavelengths": 0.172, "birefringence_at_589_nm": 0.198, "abbe_number": null, "onset_of_direct_absorption_at_1_per_μm_eV": 3.44, "onset_above_band_gap_eV": 1.13, "onset_of_direct_absorption_at_10_per_μm_eV": 3.91, "direct_absorption_at_589_nm_per_μm": 0, "efficiency_of_an_ideal_solar_cell_0.5_μm_thick_by_direct_absorption_percent": 0.9}, "ground_state": {"method": "r²SCAN+rVV10", "program": "dft", "energy_above_hull_meV_per_atom": 34, "magnetic_order": "none"}, "notes_on_the_results": {"notes": ["Every transition is moved up by 0.67 eV, which makes the least direct gap 3.39 eV, as in HSE06. The band gap in HSE06 is 2.31 eV, and without phonons nothing is absorbed between the two.", "The transition across r²SCAN+rVV10's least direct gap, at a point near k = (0, 0, 0.56), is weak: its Kane energy 2|p|²/m is 0.27 eV, as a mean over polarisations (0.00 along a, 0.00 along b and 0.81 along c). The first transition at that point whose mean Kane energy is 1 eV or more lies 1.21 eV higher.", "Some polarisation reaches 1 per μm at 3.40 eV, and at 3.64 eV all of them do, a spread of 0.25 eV. By axis, it is first reached at 3.59 eV along a, 3.64 eV along b and 3.40 eV along c.", "Up to 10 eV, the mean ε₂, smoothed by 0.1 eV, has peaks of 4.2 at 4.1 eV, 4.4 at 5.2 eV, 4.4 at 6.1 eV and 5.8 at 8.3 eV.", "The mean index rises by 0.0788 from 656 to 486 nm, for an Abbe number of 14.7, which doesn't count, since with phonons the crystal would absorb some of that light across its indirect gap.", "Sunlight (AM1.5G) offers 8.8 mA/cm² above the band gap of 2.31 eV, of which a film 500 nm thick on a mirror, with no reflection at its front, absorbs 0.5 by direct transitions. With only the radiative loss of a perfect absorber with that gap, a film's efficiency would be 0.9%. With so indirect a gap a real film also absorbs with a phonon's help, as silicon does, and could be far more efficient.", "Spin–orbit coupling, which is left out, narrows the least direct gap by 0.16 eV, and may move the onsets by as much."]}, "run_times": {"this_property": ["HSE06 single point with band energies (8 atoms, 32 k-points, bands at 1 k-point): 16 s on 16 vCPUs (Intel Xeon).", "r²SCAN+rVV10 single point with independent-particle optics (8 atoms, 4×4×4 k-mesh, 106 bands, k·p interpolation between the k-points): 31 s on 4 vCPUs (AMD EPYC).", "r²SCAN+rVV10 single point with independent-particle optics (8 atoms, 4×4×4 k-mesh, 1 k-point for the optics, 20 empty bands): 20 s on 4 vCPUs (AMD EPYC).", "Together these used 7.7 vCPU-minutes."]}}